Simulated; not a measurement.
{"formula": "C12H10Cl2N2Zn", "space_group": "P-1", "property": "refractive index and optical absorption", "method": {"name": "r²SCAN+rVV10 by independent particles, moved to HSE06's gap, without excitons, local fields, phonons or spin–orbit coupling", "program": "dft", "known_error": "In our tests on three crystals of molecules or rare-gas atoms the refractive index was 6 to 9% too high, partly because their relaxed cells are denser than the measured ones."}, "notes": ["Local fields, which are strong in a molecule or a molecular ion, would lower the index most along its bonds, and can halve the birefringence.", "The onsets rest on HSE06's gap, which is too narrow in such crystals, and leave out excitons, which lower a real edge and so take back much of that error, or reverse it. In our two tests, that gap lay 0.3 and 0.4 eV above the measured edge of absorption.", "Coordinates of k are in the reciprocal axes of the conventional cell.", "The remaining notes are on the crystal's structure and ground state.", "In a crystal of molecules, the gap in r²SCAN+rVV10 was typically 35 to 45% narrower than by G₀W₀ in our tests."], "values": {"refractive_index_at_long_wavelengths": 1.89, "electronic_permittivity": 3.63, "refractive_index_at_589_nm": 2.02, "refractive_index_at_589_nm_by_polarisation": {"at 30° from a": 1.64, "at 37° from b": 1.94, "at 48° from c": 2.47}, "birefringence_at_long_wavelengths": 0.592, "birefringence_at_589_nm": 0.84, "abbe_number": 6.8, "onset_of_direct_absorption_at_1_per_μm_eV": 2.97, "onset_above_band_gap_eV": 0.12, "onset_of_direct_absorption_at_10_per_μm_eV": 3.06, "direct_absorption_at_589_nm_per_μm": 0, "efficiency_of_an_ideal_solar_cell_0.5_μm_thick_by_direct_absorption_percent": 4.7}, "structure": {"cell": {"a": 7.604, "b": 8.525, "c": 9.755, "alpha": 101.28, "beta": 101.26, "gamma": 98.56}, "sites": [["N", "2i", 0.1842, 0.0759, 0.3016], ["N", "2i", 0.2507, 0.9446, 0.0478], ["H", "2i", 0.1064, 0.5177, 0.3867], ["H", "2i", 0.1227, 0.3501, 0.5748], ["H", "2i", 0.1423, 0.3914, 0.1442], ["H", "2i", 0.1682, 0.067, 0.5083], ["H", "2i", 0.2205, 0.1633, 0.9865], ["H", "2i", 0.2753, 0.0539, 0.8025], ["H", "2i", 0.3297, 0.6582, 1.0133], ["H", "2i", 0.36, 0.8977, 0.5942], ["H", "2i", 0.4146, 0.5031, 0.8016], ["H", "2i", 0.4278, 0.6241, 0.591], ["Zn", "2i", 0.2184, 0.8456, 0.22], ["C", "2i", 0.1262, 0.393, 0.3633], ["C", "2i", 0.1344, 0.3016, 0.4665], ["C", "2i", 0.1477, 0.3239, 0.2278], ["C", "2i", 0.1615, 0.1422, 0.4304], ["C", "2i", 0.1798, 0.1657, 0.2015], ["C", "2i", 0.2187, 0.0907, 0.0665], ["C", "2i", 0.2955, 0.865, 0.9226], ["C", "2i", 0.3032, 0.933, 0.8036], ["C", "2i", 0.3358, 0.71, 0.9209], ["C", "2i", 0.3498, 0.8448, 0.6854], ["C", "2i", 0.383, 0.623, 0.8021], ["C", "2i", 0.3894, 0.6901, 0.6839], ["Cl", "2i", 0.0529, 0.3193, 0.8278], ["Cl", "2i", 0.4446, 0.7498, 0.3299]], "relaxed_in": "r²SCAN+rVV10", "starting_structure": "a measured one from the Crystallography Open Database"}, "ground_state": {"method": "r²SCAN+rVV10", "program": "dft", "energy_above_hull_meV_per_atom": 205, "magnetic_order": "none"}, "notes_on_the_results": {"notes": ["Every transition is moved up by 0.66 eV, which makes the least direct gap 2.96 eV, as in HSE06. The band gap in HSE06 is 2.84 eV, and without phonons nothing is absorbed between the two.", "The transition across r²SCAN+rVV10's least direct gap, at a point near k = (0.43, 0, −0.07), is weak: its Kane energy 2|p|²/m is 0.14 eV, as a mean over polarisations. The first transition at that point whose mean Kane energy is 1 eV or more lies 0.11 eV higher. But absorption is strong just above that gap, so the transition across the least direct gap doesn't describe the edge.", "Some polarisation reaches 1 per μm at 2.96 eV, and at 3.53 eV all of them do, a spread of 0.57 eV. The first polarisation lies at 42° from c and the last at 29° from a, 76° apart.", "Up to 10 eV, the mean ε₂, smoothed by 0.1 eV, has 5 peaks, of which the lowest in energy and the most prominent are 5.0 at 3.2 eV, 1.8 at 5.2 eV, 2.7 at 6.1 eV and 1.9 at 7.5 eV.", "The mean indices, the absorption, its onsets and the efficiency are from n and k averaged over the three principal polarisations, whose permittivities are the eigenvalues of the complex tensor. The electronic permittivity is the mean of those eigenvalues in the static limit, and so needn't be the mean index squared.", "Sunlight (AM1.5G) offers 2.8 mA/cm² above the band gap of 2.84 eV, of which a film 500 nm thick on a mirror, with no reflection at its front, absorbs 2.0 by direct transitions. With only the radiative loss of a perfect absorber with that gap, a film's efficiency would be 4.7%."]}, "run_times": {"this_property": ["HSE06 single point with band energies (54 atoms, 18 k-points, bands at 8 k-points): 80 s on 32 vCPUs (Intel Xeon).", "r²SCAN+rVV10 single point with independent-particle optics (54 atoms, 36 k-points, 233 bands, k·p interpolation between the k-points): 61 s on 16 vCPUs (AMD EPYC).", "r²SCAN+rVV10 single point with independent-particle optics (54 atoms, 36 k-points, 1 k-point for the optics, 72 empty bands): 24 s on 16 vCPUs (AMD EPYC).", "Together these used 65 vCPU-minutes."]}}